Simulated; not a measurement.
{"formula": "CeRu3Si2", "space_group": "P6/mmm", "property": "a calculation that gave no result", "of": {"calculation": "magnetocrystalline anisotropy", "settings": {"functional": "r2SCAN", "self-consistent": false}}, "method": {"name": "magnetocrystalline anisotropy, for the crystal as relaxed in r²SCAN", "program": "dft"}, "notes": ["The remaining notes are on the crystal's structure and ground state.", "r²SCAN leaves the 4f electron of trivalent Ce at the Fermi level, which can make an insulator a metal. A partly filled 4f shell has several states in r²SCAN, and a calculation can end in one that is up to 0.1 eV per atom above the lowest.", "r²SCAN can give a metal moments that are too large, or that the real one lacks, and can choose the wrong order."], "caution": "The crystal's structure or ground state is in some doubt; see the notes after the results.", "structure": {"cell": {"a": 5.696, "c": 3.469}, "sites": [["Ce", "1a", 0, 0, 0], ["Ru", "3g", 0.5, 0, 0.5], ["Si", "2c", "1/3", "2/3", 0]], "relaxed_in": "r²SCAN", "starting_structure": "a calculated one from the Materials Project"}, "ground_state": {"method": "r²SCAN", "program": "dft", "energy_above_hull_meV_per_atom": 93, "magnetic_order": "ferromagnetic", "kind_of_order_is_decided_in_this_method": false}, "notes_on_the_results": {"notes": ["The anisotropy is not settled, since the spins' response to spin–orbit coupling could not be solved.", "The remaining notes are on the crystal's structure and ground state.", "The magnetic order is undecided, since the lowest states are too close to rank with confidence."]}, "run_times": {"this_calculation": ["r²SCAN single point with force-theorem magnetic anisotropy, stopped by an error (6 atoms, 539 k-points, spin-polarised): 25 s on 16 vCPUs (AMD EPYC)."]}}